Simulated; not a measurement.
{"formula": "Zr10MnBi5", "space_group": "I422", "property": "magnetic ground state among collinear orders", "method": {"name": "r²SCAN", "program": "dft", "known_error": "On metals of V to Ni other than oxides and halides in our tests, it told rightly whether a magnet has a net moment or is an antiferromagnet in 82 of 96, made strong magnets' net moments 14% too large on average, and gave moments to 13 of 22 that have no magnetic order. Its competing phases and elements may have used any of our builds. Put on one zero, their energies agreed within 0.13 meV per atom in nine of ten, but about one magnetic run in fifty ended in another state."}, "notes": ["The moments are spins alone, and a site's is that within a sphere whose radius is about 0.4 of its atom's shortest bond.", "A label such as Zr2 counts that element's sites, in the structure's order.", "The values with spin–orbit coupling rest on a further run, with no atom moved and the spins started along c. All the others leave it out.", "Plain r²SCAN's moments in the antiferromagnetic metals that we tested were about right where the measured ones are large, but 1 to 2 μB too high where those are about 2 μB or less. Plain r²SCAN also gives moments, small or large, to many metals that have no magnetic order."], "caution": "Some of these results are doubtful; see the notes after them.", "values": {"magnetic_order": "antiferromagnetic", "kind_of_order_is_decided_in_this_method": true, "net_moment_μB_per_formula_unit": 0.0, "site_moments_μB": {"Zr2": [0.13, -0.13], "Mn": [3.77, -3.77]}, "with_spin_orbit": {"sizes_of_spin_moments_μB": {"Mn": 3.77}}, "without_it_on_the_same_k_points": {"sizes_of_spin_moments_μB": {"Mn": 3.76}}, "list_of_orders": [{"order": "the ground state's order (spins opposed in none of the Mn–Mn pairs at 5.66 Å and all at 8.53 Å)", "energy_meV_per_magnetic_atom": -18.7}, {"order": "spins opposed in none of the Mn–Mn pairs at 5.66 Å and half at 8.53 Å", "energy_meV_per_magnetic_atom": -4.0}, {"order": "parallel spins", "energy_meV_per_magnetic_atom": 0}, {"order": "spins opposed in all of the Mn–Mn pairs at 5.66 Å and half at 8.53 Å", "energy_meV_per_magnetic_atom": 26}]}, "structure": {"cell": {"a": 11.385, "c": 5.659}, "sites": [["Zr", "4c", 0, 0.5, 0], ["Zr", "16k", 0.076, 0.2181, 0.2391], ["Mn", "2a", 0, 0, 0], ["Bi", "2b", 0, 0, 0.5], ["Bi", "8j", 0.1644, 0.6644, 0.25]], "relaxed_in": "r²SCAN", "starting_structure": "a calculated one, made by putting other elements into a structure from the Materials Project or the Crystallography Open Database and relaxing it with the learned potential PET-OMat"}, "ground_state": {"method": "r²SCAN", "program": "dft", "energy_above_hull_meV_per_atom": 0}, "notes_on_the_results": {"notes": ["By their coarse meshes of k-points, the list's energies can be several meV off.", "Spins are parallel out to 5.66 Å, and opposed in all of the Mn–Mn pairs at 8.53 Å and in none at 11.32 Å. The spins form alternating (100) layers, 5.7 Å apart.", "This is the lowest state found from four collinear starts. The list's distances and energies, per Mn, are from rougher runs with fewer k-points, on the structure relaxed from parallel spins. With the full k-points, and relaxed only where that promised a gain, this state lies 21 meV per Mn below parallel spins. Relaxing this order promised next to no gain, so its structure is the one to which the parallel start relaxed."]}}